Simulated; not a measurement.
{"formula": "NaPO3NH3", "space_group": "P6_3", "property": "point defect", "of": {"defect": "Mg on Na's site"}, "method": {"name": "HSE06 supercell at one k-point, with the atoms held where r²SCAN left them after a search in PBEsol, and corrected for its size", "program": "VASP 6.6.1, with our DFT code for the band gap and the permittivities, and pydefect 0.10.1 for the correction"}, "notes": ["Charges from +1 to −1 were calculated, in a supercell of 108 atoms whose images lie 9.9 Å apart. There, at one mean-value k-point, away from Γ, VASP relaxed eleven defect structures with PBEsol, and then, with r²SCAN, the best at each charge that the defect held. A relaxation stops, often at its first step in the second functional, once it is predicted to gain under 4 meV more in the first or 8 meV in the second, and that gain is counted. One that runs out of steps may have up to 50 meV left. The size correction (after Kumagai and Oba) uses a static permittivity of 4.4 to 5.6 by axis.", "Only the nearest neighbours are listed, so longer bonds may be left out.", "The remaining notes are on the crystal's structure and ground state.", "The gap in r²SCAN is typically 20 to 30% too narrow, by our tests."], "caution": "Some of these results are doubtful; see the notes after them.", "values": {"host_band_gap_eV": 7.06, "stable_charges": [1, 0], "further_charges_may_be_stable": true, "transition_levels": [{"charges": "+1/0", "above_valence_band_eV": null, "below_conduction_band_eV": null}]}, "structure": {"cell": {"a": 5.743, "c": 5.995}, "sites": [["Na", "2a", 0, 0, 0], ["P", "2b", "1/3", "2/3", 0.1901], ["O", "6c", 0.1495, 0.3739, 0.2485], ["N", "2b", "1/3", "2/3", 0.8923], ["H", "6c", 0.1549, 0.6473, 0.8314]], "relaxed_in": "r²SCAN", "starting_structure": "a calculated one from the Materials Project"}, "ground_state": {"method": "r²SCAN", "program": "our DFT code", "energy_above_hull_meV_per_atom": 0, "magnetic_order": "none"}, "notes_on_the_results": {"notes": ["VASP then ran HSE06 on three of the defect's structures and on the perfect cell, with the atoms held. Those are the states that were stable in r²SCAN or might become so, and the hybrid hasn't tested any other charge. The valence-band top is the perfect cell's highest level, moved by r²SCAN's step from its k-point to the true top, and the gap of 7.1 eV is HSE06's by our DFT code.", "As the Fermi level rises through the gap, the defect's charge goes from +1 to 0. (+1/0) isn't settled: at a charge of 0, the search for a trapped electron found only one that has at most a quarter of its orbital on any one atom, and whose depth this method can't give. It isn't known whether the defect can turn negative.", "Counting from the valence-band top, the study from r²SCAN's energies, in the same gap, has (+1/0) not settled.", "At a charge of +1, it has 6 O at 2.13 to 2.21 Å and 3 H at 2.90 Å, where Na had 6 O at 2.40 Å and 3 H at 2.78 Å.", "In HSE06 some of the charge is in a band at a charge of 0, so that state is left out.", "These further numbers aren't settled. A state at a charge of 0 isn't counted, since some of the charge is in a band. If it is counted, then by HSE06's own states, at +1, 0 and −1, (+1/0) lies 0.02 eV inside the conduction band. The energy of an electron in a wide orbital depends on the cell. At its one k-point, the perfect crystal's lowest empty level lies 0.45 eV above the conduction-band bottom, and the electron gains up to 0.13 eV by exchange with itself.", "HSE06 often makes so wide a gap too narrow, by a few tenths of an eV or, in the widest, by over 2 eV, so levels may lie further from one edge or both than is given, and one just inside the true gap may be missed."], "on_the_method": {"known_error": "Twenty donors' levels were 0.13 eV from measured ones on average, but the eight deeper than 0.1 eV were 0.3 off and the worst 1.2."}}, "run_times": {"this_property": ["Our DFT code, r²SCAN single point (18 atoms, 4×4×4 k-mesh): 7 s on 4 vCPUs (AMD EPYC).", "Our DFT code, HSE06 single point (18 atoms, 4×4×4 k-mesh): 22 s on 16 vCPUs (AMD EPYC).", "Our DFT code, r²SCAN single point with band energies (18 atoms, 5×5×5 k-mesh, bands at 4 k-points): 12 s on 4 vCPUs (AMD EPYC).", "Our DFT code, r²SCAN DFPT Γ-point phonons, permittivity and Born charges with their ground state (18 atoms, 4×4×4 k-mesh, further k-points of its own for the field's response): 21 s on 16 vCPUs (AMD EPYC).", "pydefect, finite-size charge corrections, 15 runs: 2 to 4 s each on 4 vCPUs (AMD EPYC), summing to 48 s.", "Its runs, timed or not, include those on the perfect crystal, and the semilocal search for the defect's structures."]}}